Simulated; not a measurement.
{"formula": "NbCoNi", "space_group": "Cmcm", "property": "magnetic ordering temperature, exchange couplings and magnons", "method": {"name": "r²SCAN linear response, with a classical Monte Carlo", "program": "The DFT code and UppASD 6.0.2"}, "notes": ["The spins are turned slightly, with all the electrons free to relax, and the energy is mapped on E = −Σ J e·e over pairs of unit vectors, so a positive J favours parallel spins.", "The model leaves out anisotropy, which can hold a collinear order against a small gain.", "The Curie–Weiss temperature is much rougher than an ordering temperature, and can have the wrong sign where couplings compete.", "A coupling's neighbours are the number of such pairs that an atom of its first site has, on average.", "The remaining notes are on the crystal's structure and ground state.", "r²SCAN puts the magnetic metals Cr, Fe and Co too low in energy beside many of their compounds, so one that has been made can seem unstable, most of all where that element is among its competing phases.", "r²SCAN can give a metal moments that are too large, or that the real one lacks, and can choose the wrong order."], "caution": "Some of these results are doubtful; see the notes after them.", "values": {"neel_temperature_K": null, "mean_field_temperature_K": null, "curie_weiss_temperature_K": -330, "model_keeps_the_order": false, "magnon_bandwidth_meV": null, "mean_spins_with_what_they_induce_μB": {"Co": 1.51}, "chief_couplings": [{"pair": "Co–Co", "distance_Å": 2.77, "neighbours": 2, "spins": "opposed", "J_meV": -17.8}, {"pair": "Co–Co", "distance_Å": 3.4, "neighbours": 2, "spins": "opposed", "J_meV": -13.8}, {"pair": "Co–Co", "distance_Å": 3.94, "neighbours": 2, "spins": "parallel", "J_meV": -2.2}, {"pair": "Co–Co", "distance_Å": 4.39, "neighbours": 2, "spins": "parallel", "J_meV": -2.6}, {"pair": "Co–Co", "distance_Å": 4.39, "neighbours": 2, "spins": "parallel", "J_meV": -0.1}, {"pair": "Co–Co", "distance_Å": 4.68, "neighbours": 2, "spins": "parallel", "J_meV": 3.8}, {"pair": "Co–Co", "distance_Å": 4.68, "neighbours": 2, "spins": "opposed", "J_meV": 0.4}, {"pair": "Co–Co", "distance_Å": 5.2, "neighbours": 4, "spins": "opposed", "J_meV": -3.0}, {"pair": "Co–Co", "distance_Å": 6.08, "neighbours": 2, "spins": "parallel", "J_meV": 3.3}, {"pair": "Co–Co", "distance_Å": 6.08, "neighbours": 2, "spins": "opposed", "J_meV": 2.1}, {"pair": "Co–Co", "distance_Å": 6.8, "neighbours": 2, "spins": "parallel", "J_meV": -4.2}]}, "structure": {"cell": {"a": 3.402, "b": 11.673, "c": 3.939}, "sites": [["Nb", "4c", 0, 0.0947, 0.25], ["Co", "4c", 0, 0.4167, 0.25], ["Ni", "4c", 0, 0.7563, 0.25]], "relaxed_in": "r²SCAN", "starting_structure": "a calculated one from the Alexandria database"}, "ground_state": {"method": "r²SCAN", "program": "dft", "energy_above_hull_meV_per_atom": 58, "magnetic_order": "antiferromagnetic"}, "notes_on_the_results": {"notes": ["In this calculation it is a metal. The moment on Ni (0.11 μB) counts as induced, and not as a spin. Induced moments are by Hirshfeld's partitioning.", "All of one atom's couplings add up to: Co +64.2 meV. In such a sum each counts as positive where it favours this order. The model fades them out between 12 and 24 Å, and each sum is of the faded ones, though the chief couplings are given whole. Pairs that the crystal's symmetry relates have different couplings in this order, which no Heisenberg model on a rigid lattice would give. The couplings are therefore averaged, and then add up to: Co +56.9 meV. In the model, parallel spins lie 71 meV per spin above this order, with the structure held.", "Cooled in UppASD, the model ends in a spiral or canted state, 0.53 meV per spin below this order. That gain is 1.8% of the cooled state's energy. In that state the Co–Co pairs at 3.40 Å that are opposed in this order have a mean cosine of −0.81, and the Co–Co pairs at 6.80 Å that are parallel in this order have a mean cosine of +0.31. That is for the averaged couplings. With those that were calculated, a small turn lowers this order's energy.", "In a classical Monte Carlo (UppASD) the cooled state orders at 101 K, against 224 K in mean field. Since that state isn't the collinear order that was calculated, neither of its temperatures is given as a value. Couplings from small turns may not hold so far from the calculated order, so they suggest only that turning some spins would lower it.", "The response is on a k-mesh of 588 points, with a smearing of 0.1 eV.", "A metal's distant couplings converge slowly. In our test on 142 metals of up to 16 atoms, by the force theorem, a k-mesh 1.5 times as fine, with the couplings faded out by 36 Å, changed the mean-field temperature by a median 1%. It changed those stiffnesses and magnon speeds that we would give as values by a median 3%, and one in ten by over 14%, and it reversed the order's stability against small turns in 9 of the metals.", "The remaining notes are on the crystal's structure and ground state.", "In its magnetic order, a distortion strains the crystal by up to 0.2%, which is averaged out in the structure that is given."]}, "run_times": {"this_property": ["r²SCAN single point (12 atoms, 100 k-points, spin-polarised, light settings): 21 s on 4 vCPUs (Intel Xeon).", "r²SCAN single point with exchange couplings (12 atoms, 588 k-points, spin-polarised): 6.5 min on 16 vCPUs (Intel Xeon).", "UppASD, classical Heisenberg Monte Carlo temperature scan with the model's ground state (4 spins and 3,020 couplings per cell, supercells of some thousands of spins): 10 min on 4 vCPUs (Intel Xeon).", "Together these used 2.4 vCPU-hours."]}}